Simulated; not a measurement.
{"formula": "Co4NiPt", "space_group": "P6/mmm", "property": "band gap", "method": {"name": "HSE06, without phonons or spin–orbit coupling", "program": "dft", "known_error": "In our tests HSE06 closed several narrow gaps, of up to 0.3 eV, and an optical one of 0.75 eV. A zero can also be false where the real crystal has a lower symmetry."}, "notes": ["The remaining notes are on the crystal's structure and ground state.", "r²SCAN puts the magnetic metals Cr, Fe and Co too low in energy beside many of their compounds, so one that has been made can seem unstable, most of all where that element is among its competing phases.", "r²SCAN can give a metal moments that are too large, or that the real one lacks, and can choose the wrong order."], "structure": {"cell": {"a": 4.044, "c": 4.986}, "sites": [["Co", "4h", "1/3", "2/3", 0.2401], ["Ni", "1a", 0, 0, 0], ["Pt", "1b", 0, 0, 0.5]], "relaxed_in": "r²SCAN", "starting_structure": "a calculated one from the Alexandria database"}, "values": {"band_gap_eV": 0.0}, "ground_state": {"method": "r²SCAN", "program": "dft", "energy_above_hull_meV_per_atom": 52, "band_gap_eV": 0.0, "band_gap_with_spin_orbit_eV": 0.0, "magnetic_order": "ferromagnetic"}, "notes_on_the_results": {"notes": ["Neither spin has a gap at the Fermi level in HSE06."]}, "run_times": {"this_property": ["HSE06 single point with band energies (6 atoms, 294 k-points, bands at 14 k-points, spin-polarised): 46 s on 16 vCPUs (Intel Xeon).", "HSE06 single point (6 atoms, 294 k-points, spin-polarised): 45 s on 16 vCPUs (Intel Xeon).", "Together these used 24 vCPU-minutes."]}}